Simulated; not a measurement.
{"material": "amorphous La₂Si₂O₇", "defect": "Sn in place of Si", "method": "These results are calculated by density functional theory, in the hybrid HSE06 unless a key names another functional. The film is modelled by 6 periodic cells, with no surface, which were chosen from 8 for a low energy, a wide gap and few dangling bonds. First the learned potential PET-MAD-S 1.6 quenched them from the melt at about 70 K/ps, with springs to keep hot anions from pairing. r²SCAN then aged each by keeping whichever of over 100 local disturbances lowered it, and r²SCAN+rVV10 relaxed it to zero stress. Plain r²SCAN then relaxed its atoms once more. Each site is a random Si atom of a cell. The film only relaxes about the defect, and isn't melted or annealed with it, so an impurity that was there during growth may be bonded otherwise. Our plane-wave PAW DFT code relaxed each charge at fixed volume and spin, first in r²SCAN (500 eV) from distorted starts and from the neighbouring charges' structures, and then in HSE06 (450 eV) from the best of those, at Γ. Spin–orbit coupling and zero-point motion are left out. Charged cells have Kumagai and Oba's correction, and vertical levels that of Gake et al., both in our own code, with the film's dielectric constants from perturbation theory in r²SCAN, at Γ in one to three of its cells.", "known_error": "In our tests, mostly on vacancies, H and main-group guests in oxides and nitrides, a site's thermodynamic level in HSE06 moved by 0.05 eV in VASP at the same structures (root mean square), by 0.2 in a cell four times as large, and by 0.2 with 60% more starts, which moved a mean of six sites by 0.1. Most hardly moved, and a few by 1 eV or more. Those starts moved HSE06's vertical levels by 0.4 eV, and formation energies in both HSE06 and r²SCAN by 0.2, apart from two sites in Si₃N₄. Where we compared them, HSE06's gaps of such cells lay from about 1.5 eV under measured ones (SiO₂ and AlN) to about 1 over (Nb₂O₅), so whether a level near an edge is in a real film's gap isn't settled.", "check_against_measurements": "In HSE06, eleven vertical levels in amorphous oxides were 0.9 eV from measured absorption, photoemission and detrapping energies (root mean square), which misses our bar of 0.6, though an absorption also has the attraction that these leave out. The error in a change was 1.2 eV, against 2.1 for predicting none. HSE06's thermodynamic levels in two silicate glasses failed against redox potentials in melts: under 80% of pairs were in order, and changes were worse than predicting none. A melt compensates each charge and these cells don't, and the errors follow the defect's charge, by about 1 eV for each unit.", "definitions": "A level is the Fermi level at which two relaxed charges are equal in energy, whatever barrier lies between them. A vertical level keeps the atoms of its first charge, and has no attraction between electron and hole. Each method's edges are its own highest filled and lowest empty levels of the same cell with nothing added. They can be tail states, and they and the film's own traps can lie on the miscoordinated atoms that a fast quench leaves. U is the level at which a charge gains an electron less that at which it loses one. It is given only at sites where every carrier is on or beside the defect, and the spin on the Sn changes in both steps with no bond between anions made or broken, so its mean needn't be the difference of the mean levels. A carrier counts as spread if under about half of it lies in a sphere of 15 atoms' volume. So small a cell can't hold a shallow, hydrogen-like state. A state with no unpaired electron is spin-restricted. Each method has its own state of each charge, which is the lowest that it found, except that one with a spread carrier has to be 0.7 eV lower to count, and one with a carrier trapped elsewhere 0.5 eV. Charges that weren't tried can be lower, as the film itself can trap further carriers. A bond is any contact within 0.45 Å of the covalent radii's sum that no third atom bridges at over 80°. Formation energies have the Fermi level at the method's own valence edge, and exchange atoms with grey Sn and Si. They leave out what the glass itself gained, where undoing the defect shows a gain. If the Sn held all the change, its formal valence would be the charge plus 4. An atom's spin or share is that in its Voronoi cell.", "charges_tried": ["+1", "0", "−1", "−2"], "site": "5 of 6", "place_angstrom": [6.12, 2.6, 1.15], "bonds_of_the_Si_that_was_there_in_r2scan": "O at 1.59, O at 1.64, O at 1.65, O at 1.70 Å", "the_host_cells_atoms_by_number_of_bonds_in_r2scan": {"La": {"7": 4, "8": 13, "9": 3}, "O": {"2": 2, "3": 37, "4": 31}, "Si": {"4": 20}}, "structure_before_relaxing_made_from_the_r2scan_host": {"lattice_angstrom": [[11.786, 0.058, 0.11], [0.051, 11.281, -0.24], [0.107, -0.241, 11.636]], "positions_angstrom": {"La1": [4.78, 4.21, 3.66], "La2": [4.64, 8.33, 8.77], "La3": [4.33, 10.48, 3.99], "La4": [0.31, 7.92, 4.21], "La5": [5.18, 3.74, 9.41], "La6": [7.48, 11.22, 8.01], "La7": [5.59, -0.11, 11.48], "La8": [0.71, 4.44, 2.29], "La9": [8.58, 6.7, 8.09], "La10": [9.68, 0.58, 11.57], "La11": [11.52, 8.8, 8.54], "La12": [2.45, 5.19, 6.98], "La13": [11.77, 4.0, 9.86], "La14": [10.41, 7.96, 0.88], "La15": [6.3, 6.34, 0.72], "La16": [2.99, 0.35, 8.51], "La17": [12.07, 11.17, 2.31], "La18": [8.87, 5.41, 3.88], "La19": [8.49, 3.2, 6.7], "La20": [7.99, 10.57, 2.6], "O21": [4.79, 10.36, 1.65], "O22": [6.49, 4.02, 1.76], "O23": [2.78, 7.4, 10.29], "O24": [6.23, 8.9, 3.96], "O25": [8.56, 5.87, 1.37], "O26": [8.06, 9.65, 6.59], "O27": [0.55, 6.13, 5.84], "O28": [2.44, 9.76, 0.33], "O29": [11.92, 0.78, 7.49], "O30": [6.97, 8.13, 9.32], "O31": [4.5, 5.45, 10.89], "O32": [4.48, 1.74, 5.13], "O33": [2.77, 1.44, 0.52], "O34": [9.53, 3.14, 4.54], "O35": [11.97, 8.89, 2.26], "O36": [10.41, 8.49, 6.34], "O37": [2.8, 3.29, 2.46], "O38": [3.59, 2.59, 7.53], "O39": [2.21, 9.66, 9.34], "O40": [0.2, 4.15, 7.41], "O41": [1.77, 1.69, 9.85], "O42": [11.02, 6.5, 8.27], "O43": [6.56, 6.21, 3.85], "O44": [0.2, 0.73, 0.2], "O45": [4.75, 5.94, 8.18], "O46": [3.5, 8.15, 1.96], "O47": [9.35, 1.18, 7.39], "O48": [9.44, 8.17, 9.94], "O49": [12.16, 8.43, 10.85], "O50": [7.64, 8.42, 0.37], "O51": [4.57, 5.13, 5.78], "O52": [6.71, 3.13, 4.75], "O53": [9.6, 1.11, 2.65], "O54": [2.24, 4.91, 9.64], "O55": [4.41, 5.82, 2.05], "O56": [9.76, 5.34, 6.28], "O57": [11.77, 2.39, 3.24], "O58": [9.77, 10.25, 0.97], "O59": [2.67, 7.62, 7.2], "O60": [8.24, 7.52, 5.2], "O61": [10.84, 5.45, 0.23], "O62": [4.05, 9.81, 6.74], "O63": [7.81, 10.37, 10.43], "O64": [10.66, 1.94, 9.59], "O65": [0.79, 3.28, 0.23], "O66": [5.9, 7.36, 6.23], "O67": [2.18, 6.11, 0.66], "O68": [10.77, 6.39, 3.15], "O69": [6.58, 1.52, 6.77], "O70": [6.47, 0.42, 4.32], "O71": [4.89, 1.89, 2.09], "O72": [7.13, 4.95, 10.31], "O73": [6.96, 5.07, 7.14], "O74": [2.68, 8.84, 4.7], "O75": [7.47, 2.58, 9.24], "O76": [2.68, 0.6, 3.01], "O77": [1.42, 9.88, 6.72], "O78": [2.5, 3.5, 5.28], "O79": [9.9, 3.74, 2.1], "O80": [10.26, 10.76, 8.91], "O81": [7.21, 1.38, 1.05], "O82": [5.1, -0.34, 9.29], "O83": [2.03, 6.26, 3.23], "O84": [5.51, 2.39, 11.3], "O85": [0.24, 10.82, 4.57], "O86": [9.04, 3.42, 11.34], "O87": [2.29, 0.83, 6.03], "O88": [9.29, 4.47, 8.9], "O89": [9.38, 9.58, 4.1], "O90": [4.91, 8.66, 11.22], "Si91": [6.63, 7.56, 4.73], "Si92": [2.94, 5.83, 10.77], "Si93": [0.93, 11.26, 5.9], "Si94": [3.02, 6.6, 2.03], "Si95": [10.56, 0.88, 8.4], "Si96": [10.17, 2.49, 3.23], "Si97": [5.58, 5.83, 6.78], "Si98": [6.15, 1.7, 5.23], "Si99": [3.16, 2.26, 5.98], "Si100": [2.76, 8.93, 6.3], "Si101": [3.22, 1.8, 2.07], "Si102": [3.91, 9.25, 0.87], "Si103": [1.92, 8.78, 10.65], "Si104": [1.44, 1.59, 11.42], "Si105": [9.08, 8.95, 5.56], "Si106": [8.24, 3.81, 9.94], "Si107": [8.0, 8.72, 10.49], "Si108": [11.24, 5.53, 6.93], "Si109": [9.53, 4.71, 0.82], "Sn110": [6.12, 2.6, 1.15]}}, "gap_in_hse06_ev": 5.53, "gap_in_r2scan_ev": 4.51, "levels": [{"charges": "+1/0", "above_valence_edge_in_hse06_ev": 0.47, "below_conduction_edge_in_hse06_ev": 5.06, "above_valence_edge_in_r2scan_ev": -0.05, "notes_on_hse06": ["Here the spin changes on the atoms beside the Sn, and hardly on the Sn itself."]}, {"charges": "0/−1", "above_valence_edge_in_hse06_ev": 3.57, "below_conduction_edge_in_hse06_ev": 1.96, "above_valence_edge_in_r2scan_ev": 2.97}, {"charges": "−1/−2", "above_valence_edge_in_hse06_ev": 2.46, "below_conduction_edge_in_hse06_ev": 3.07, "above_valence_edge_in_r2scan_ev": 1.87}, {"charges": "0/−2", "above_valence_edge_in_hse06_ev": 3.01, "below_conduction_edge_in_hse06_ev": 2.52, "above_valence_edge_in_r2scan_ev": 2.42}], "vertical_levels": [{"from_charge": "+1", "to_charge": "0", "above_valence_edge_in_hse06_ev": 2.25, "below_conduction_edge_in_hse06_ev": 3.28}, {"from_charge": "0", "to_charge": "−1", "above_valence_edge_in_hse06_ev": 5.55, "below_conduction_edge_in_hse06_ev": -0.02, "notes_on_hse06": ["Here it lies within the conduction band."]}, {"from_charge": "−1", "to_charge": "0", "above_valence_edge_in_hse06_ev": 1.54, "below_conduction_edge_in_hse06_ev": 3.99}, {"from_charge": "−1", "to_charge": "−2", "above_valence_edge_in_hse06_ev": 4.51, "below_conduction_edge_in_hse06_ev": 1.02}, {"from_charge": "−2", "to_charge": "−1", "above_valence_edge_in_hse06_ev": 0.66, "below_conduction_edge_in_hse06_ev": 4.87}], "u_by_charge_in_hse06_ev": {"−1": -1.11}, "states_in_hse06": [{"charge": "+1", "unpaired_electrons": 1, "carriers": "on or beside the defect", "lowest_of_the_charges_tried_at_fermi_levels": "below 0.47 eV", "formation_energy_in_r2scan_ev": 4.22, "correction_included_in_hse06_ev": 0.3, "bonds_of_the_added_Sn": "O at 1.96, O at 2.04, O at 2.06, O at 2.06, O at 2.11, O at 2.19 Å", "atoms_with_most_spin": [{"atom": "O22", "spin": 0.88, "from_the_added_atom_angstrom": 2.0, "bonds": "Sn at 2.04, La at 2.81, La at 2.93 Å"}], "other_minima": [{"uncorrected_energy_over_this_in_hse06_ev": -0.16, "unpaired_electrons": 1, "carriers": "some trapped elsewhere in the film"}, {"uncorrected_energy_over_this_in_hse06_ev": -0.1, "unpaired_electrons": 1, "carriers": "some trapped elsewhere in the film"}, {"uncorrected_energy_over_this_in_hse06_ev": 0.7, "unpaired_electrons": 1}], "unpaired_electrons_tried_in_either_method": [1], "starts": {"HSE06": 5, "r²SCAN": 12}, "largest_force_ev_per_angstrom": 0.016, "relaxed_positions_of_atoms_that_moved_over_0.15_angstrom": {"La1": [4.54, 4.43, 3.6], "La4": [0.49, 7.92, 4.19], "La5": [5.18, 3.67, 9.28], "La7": [5.53, 0.11, 11.42], "La9": [8.47, 6.52, 8.37], "La11": [11.4, 8.81, 8.43], "La14": [10.63, 8.0, 0.82], "La15": [6.26, 6.53, 0.38], "La16": [3.27, 0.5, 8.64], "La17": [12.31, 11.15, 2.26], "La18": [9.0, 5.64, 3.9], "La20": [8.01, 10.22, 2.6], "O25": [8.36, 5.75, 1.39], "O26": [8.38, 9.1, 7.17], "O29": [11.79, 0.75, 7.4], "O30": [6.98, 7.77, 9.78], "O34": [9.62, 3.39, 4.63], "O36": [10.65, 8.59, 6.03], "O38": [3.6, 2.74, 7.48], "O39": [2.52, 9.72, 9.32], "O46": [3.34, 8.24, 2.08], "O48": [9.5, 8.12, 10.09], "O49": [12.24, 8.61, 10.72], "O50": [7.84, 8.53, 0.6], "O52": [6.57, 3.01, 4.35], "O53": [8.84, 1.59, 2.87], "O54": [2.11, 4.98, 9.6], "O55": [4.5, 6.0, 1.91], "O56": [9.66, 5.44, 6.35], "O57": [11.51, 2.17, 3.11], "O58": [9.93, 10.38, 1.28], "O60": [8.33, 7.75, 4.94], "O66": [6.13, 7.3, 6.33], "O68": [10.86, 6.5, 2.99], "O69": [6.71, 1.49, 6.59], "O70": [6.38, 0.55, 3.98], "O73": [6.87, 4.86, 7.14], "O75": [7.43, 2.34, 9.48], "O79": [9.92, 3.89, 2.17], "O81": [7.28, 0.77, 1.08], "O82": [5.38, -0.77, 9.25], "O83": [2.19, 6.1, 3.2], "O84": [4.62, 1.72, 10.09], "O85": [0.43, 10.8, 4.51], "O88": [9.26, 4.24, 8.91], "O89": [8.95, 10.21, 4.67], "O90": [4.95, 8.32, 11.42], "Si96": [10.01, 2.62, 3.28], "Si103": [2.02, 8.84, 10.55], "Si105": [9.13, 9.03, 5.72], "Si106": [8.23, 3.62, 10.01], "Si107": [8.06, 8.68, 10.64], "Sn110": [6.87, 2.07, 2.49]}}, {"charge": "0", "unpaired_electrons": 0, "lowest_of_the_charges_tried_at_fermi_levels": "above 0.47 eV and below 3.01 eV", "formation_energy_in_r2scan_ev": 4.17, "bonds_of_the_added_Sn": "O at 1.94, O at 1.97, O at 2.09, O at 2.11, O at 2.12, O at 2.43 Å", "unpaired_electrons_tried_in_either_method": [0], "starts": {"HSE06": 1, "r²SCAN": 12}, "largest_force_ev_per_angstrom": 0.017, "relaxed_positions_of_atoms_that_moved_over_0.15_angstrom": {"La1": [4.64, 4.39, 3.53], "La3": [4.24, 10.38, 3.91], "La5": [5.18, 3.66, 9.25], "La7": [5.42, 0.2, 11.47], "La9": [8.55, 6.5, 8.36], "La14": [10.56, 8.01, 0.88], "La15": [6.3, 6.31, 0.56], "La16": [3.2, 0.46, 8.65], "La18": [8.93, 5.67, 3.89], "La20": [7.85, 10.22, 2.42], "O21": [4.97, 10.23, 1.59], "O22": [6.58, 4.1, 1.9], "O25": [8.61, 6.02, 1.31], "O28": [2.86, 9.81, 0.02], "O30": [7.03, 7.92, 9.52], "O31": [4.45, 5.22, 10.86], "O34": [9.55, 3.43, 4.6], "O36": [10.46, 8.63, 6.3], "O39": [2.22, 9.64, 9.19], "O41": [1.62, 1.64, 9.85], "O46": [3.26, 8.32, 2.04], "O49": [12.31, 8.5, 10.89], "O50": [7.77, 8.54, 0.5], "O52": [6.59, 2.99, 4.39], "O53": [8.85, 1.64, 2.79], "O55": [4.44, 6.06, 2.0], "O57": [11.5, 2.24, 3.14], "O58": [9.87, 10.4, 1.18], "O68": [10.82, 6.55, 3.1], "O69": [6.65, 1.57, 6.63], "O70": [6.44, 0.5, 4.04], "O75": [7.46, 2.37, 9.53], "O79": [9.93, 3.98, 2.17], "O81": [7.24, 0.92, 1.02], "O82": [5.22, -0.81, 9.36], "O84": [4.61, 1.72, 10.03], "O88": [9.29, 4.24, 8.9], "O90": [5.07, 7.98, 11.52], "Si96": [9.98, 2.68, 3.25], "Si102": [4.08, 9.1, 0.86], "Si103": [2.07, 8.78, 10.53], "Si106": [8.26, 3.67, 10.02], "Sn110": [6.89, 2.26, 2.42]}}, {"charge": "−1", "unpaired_electrons": 1, "carriers": "on or beside the defect", "formation_energy_in_r2scan_ev": 7.15, "correction_included_in_hse06_ev": -0.09, "bonds_of_the_added_Sn": "O at 1.97, O at 2.04, O at 2.15, O at 2.25 Å", "atoms_with_most_spin": [{"atom": "Sn110", "spin": 0.42}, {"atom": "O81", "spin": 0.16, "from_the_added_atom_angstrom": 2.0, "bonds": "Sn at 2.04, La at 2.34, La at 2.50, La at 2.56 Å"}, {"atom": "O22", "spin": 0.14, "from_the_added_atom_angstrom": 2.0, "bonds": "Sn at 1.97, La at 2.43, La at 2.48 Å"}], "unpaired_electrons_tried_in_either_method": [1], "starts": {"HSE06": 2, "r²SCAN": 17}, "largest_force_ev_per_angstrom": 0.033, "relaxed_positions_of_atoms_that_moved_over_0.15_angstrom": {"La1": [4.58, 4.46, 3.54], "La3": [4.25, 10.4, 3.84], "La5": [5.18, 3.69, 9.24], "La7": [5.5, 0.29, 11.48], "La9": [8.52, 6.44, 8.39], "La13": [11.82, 3.86, 9.85], "La14": [10.58, 7.99, 0.88], "La15": [6.28, 6.32, 0.56], "La16": [3.21, 0.48, 8.67], "La17": [11.92, 11.24, 2.42], "La18": [8.98, 5.6, 3.86], "La20": [7.85, 10.27, 2.42], "O21": [4.99, 10.26, 1.51], "O22": [6.27, 4.21, 1.74], "O23": [2.84, 7.39, 10.15], "O28": [2.85, 9.85, -0.06], "O29": [11.79, 0.69, 7.55], "O30": [7.02, 7.92, 9.51], "O31": [4.43, 5.26, 10.85], "O32": [4.36, 1.51, 5.23], "O34": [9.34, 3.21, 4.44], "O36": [10.5, 8.65, 6.26], "O39": [2.15, 9.67, 9.15], "O41": [1.6, 1.63, 9.87], "O43": [6.64, 6.18, 3.99], "O46": [3.22, 8.42, 2.0], "O50": [7.72, 8.47, 0.49], "O52": [6.41, 3.01, 4.5], "O53": [9.65, 1.25, 2.55], "O55": [4.45, 6.2, 2.04], "O57": [11.75, 2.55, 3.4], "O64": [10.6, 1.85, 9.7], "O66": [6.02, 7.35, 6.33], "O68": [10.86, 6.51, 3.09], "O72": [7.25, 4.91, 10.19], "O73": [6.9, 4.93, 7.11], "O75": [7.4, 2.34, 9.59], "O79": [10.01, 3.9, 2.11], "O81": [7.34, 0.95, 1.08], "O82": [5.22, -0.78, 9.39], "O84": [4.59, 1.76, 10.03], "O87": [2.16, 0.92, 6.19], "O88": [9.28, 4.16, 8.86], "O89": [9.3, 9.74, 4.1], "O90": [5.02, 8.0, 11.47], "Si94": [2.98, 6.81, 1.99], "Si98": [6.01, 1.59, 5.2], "Si102": [4.06, 9.15, 0.8], "Si103": [2.03, 8.81, 10.49], "Si106": [8.26, 3.63, 10.01], "Sn110": [6.89, 2.45, 2.38]}}, {"charge": "−2", "unpaired_electrons": 0, "carriers": "on or beside the defect", "lowest_of_the_charges_tried_at_fermi_levels": "above 3.01 eV", "formation_energy_in_r2scan_ev": 9.01, "correction_included_in_hse06_ev": 0.06, "bonds_of_the_added_Sn": "O at 1.99, O at 2.04, O at 2.20, La at 3.28 Å", "unpaired_electrons_tried_in_either_method": [0, 2], "starts": {"HSE06": 1, "r²SCAN": 31}, "largest_force_ev_per_angstrom": 0.034, "relaxed_positions_of_atoms_that_moved_over_0.15_angstrom": {"La1": [4.58, 4.27, 3.73], "La6": [7.36, 11.12, 8.05], "La7": [5.47, 0.45, 11.45], "La9": [8.55, 6.51, 8.33], "La13": [11.8, 3.85, 9.85], "La15": [6.3, 6.52, 0.37], "La16": [3.13, 0.44, 8.57], "La17": [11.93, 11.2, 2.41], "La20": [7.88, 10.49, 2.51], "O21": [4.91, 10.34, 1.52], "O22": [5.9, 3.09, -0.08], "O26": [8.17, 9.45, 6.83], "O28": [2.67, 9.76, 0.16], "O30": [7.01, 7.9, 9.58], "O32": [4.35, 1.63, 5.18], "O34": [9.37, 3.17, 4.49], "O36": [10.55, 8.55, 6.17], "O38": [3.41, 2.75, 7.46], "O41": [1.57, 1.64, 9.86], "O43": [6.61, 6.14, 3.97], "O50": [7.78, 8.49, 0.48], "O52": [6.5, 3.09, 4.8], "O55": [4.57, 5.89, 1.98], "O57": [11.74, 2.51, 3.38], "O60": [8.31, 7.61, 5.07], "O72": [7.36, 5.04, 10.16], "O81": [7.39, 1.0, 1.1], "O82": [5.25, -0.84, 9.39], "O83": [2.22, 6.17, 3.23], "O84": [4.51, 1.6, 9.77], "O87": [2.15, 0.91, 6.05], "O88": [9.4, 4.29, 8.88], "O89": [9.2, 9.88, 4.25], "O90": [5.01, 8.14, 11.42], "Si98": [6.01, 1.63, 5.24], "Si102": [4.04, 9.18, 0.85], "Sn110": [6.74, 2.84, 1.71]}}]}